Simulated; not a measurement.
{"formula": "Na3CeI6", "space_group": "C2", "property": "magnetic ground state among collinear orders", "method": {"name": "r²SCAN+U (U = 1 eV on Ce)", "program": "dft", "known_error": "On oxides and halides of Ce and uranium we have tested it on only two measured magnets, which are too few to give its error."}, "notes": ["The moments are spins alone, and a site's is that within a sphere whose radius is about 0.4 of its atom's shortest bond.", "The values with spin–orbit coupling rest on a further run, with no atom moved and the spins started along c. All the others leave it out. A small change in Ce's spin doesn't show that the coupling matters little.", "The electrons with a U may settle in several states, and this is the lowest that a search found in this cell. The moment on Ce is the spin alone, without the orbital moment, which opposes the spin and is usually larger.", "In our tests on UO₂, CeO₂ and CeF₃, the gap in r²SCAN+U was about 1 to 3 eV too narrow (against the measured gaps in Chen and Kaltsoyannis, J. Phys. Chem. C 126, 11426, 2022; Lukens et al., Chemical Science, 2023; and Itoh et al., Journal of Luminescence, 2009)."], "caution": "Some of these results are doubtful; see the notes after them.", "structure": {"cell": {"a": 7.965, "b": 13.713, "c": 7.917, "beta": 109.85}, "sites": [["Na", "2a", 0, 0, 0], ["Na", "2a", 0, 0.3342, 0], ["Na", "2b", 0, 0.8351, 0.5], ["Ce", "2a", 0, 0.6652, 0], ["I", "4c", 0.2402, 0.8294, 0.2463], ["I", "4c", 0.2445, 0.6695, 0.7585], ["I", "4c", 0.2474, 0.5017, 0.2415]], "relaxed_in": "r²SCAN+U (U = 1 eV on Ce)", "starting_structure": "a guess, made by putting other elements into another crystal's structure, and relaxing or resizing it with learned potentials"}, "values": {"magnetic_order": "ferromagnetic", "kind_of_order_is_decided_in_this_method": false, "net_moment_μB_per_formula_unit": 1.0, "magnetisation_T": 0.029, "site_moments_μB": {"Ce": 1.03}, "with_spin_orbit": {"sizes_of_spin_moments_μB": {"Ce": 1.02}, "net_spin_moment_μB_per_formula_unit": 0.99}, "without_it_on_the_same_k_points": {"sizes_of_spin_moments_μB": {"Ce": 1.03}, "net_spin_moment_μB_per_formula_unit": 1.0}}, "ground_state": {"method": "r²SCAN+U", "program": "dft", "energy_above_hull_meV_per_atom": 5}, "notes_on_the_results": {"notes": ["The magnetic order is undecided, since the lowest states are too close to rank with confidence. One of them has opposed spins and no net moment, and the values are for another. The spins lie 7.9 Å or more apart and hardly couple, so they would be paramagnetic at all but the lowest temperatures.", "This is the lowest state found from seven collinear starts. With the full k-points, and relaxed only where that promised a gain, the best other state, in which the share of Ce–Ce pairs that are opposed is 2/3 at 7.93 Å, lies within 0.1 meV per Ce of it."]}}